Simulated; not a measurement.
{"material": "amorphous SiO₂/largely crystalline HfO₂ with an oxide layer of 50% Ce and 50% Sc", "family": "dipole layers between amorphous silica and largely crystalline hafnia", "design": {"dopant": "Sc", "codopant": "Ce", "share": 50}, "added_cations_1e14_per_cm2": {"Ce": 3.63, "Sc": 3.63}, "method": "Learned potentials made this structure. NEP89 quenched the two films, and PET-MAD relaxed them, and then, with every mass set to 25 u, melted the middle of the stack at 5000 K, held it at 3200 K for 4.5 ps, cooled it to 1400 K in 9 ps and then to 100 K, and relaxed it. r²SCAN at 500 eV (PAW, Γ point, dipole correction) then relaxed it for up to 12 steps, towards 0.12 eV/Å. Atoms tagged 0 stayed where the potentials put them, and those tagged 2 moved as one body. The undoped stacks' and crystalline oxides' values were calculated beforehand in the DFT code, with the same PAW files. A threshold shift is the vacuum step of a blank, which is the same stack with a layer of HfO₂, less this stack's.", "check_against_measurements": "This method missed its check: for six elements, differences between mean shifts were 0.32 V off, where 0.25 was allowed and predicting no change gives 0.44. That supports a large change's direction, and not its size. The other quantities are unchecked. No measured shift was compared for Ce. Measured with Sc alone, in other stacks: −0.05 V for a whole film of its oxide, with fixed charge taken out (Adachi et al., ECS Transactions 11(4), 157, 2007).", "limits": "There is no silicon channel, gate metal or fixed charge, and the layer was put at the interface by hand. The potentials have no explicit long-range electrostatics. PET-MAD's energies favour large dipoles more than r²SCAN's do, so it probably exaggerates differences between layers. The slab's free faces can set its gap. The melt's height is fixed by an assumed volume for each oxide, which the added thickness mostly repeats.", "note": "This is one small glass. Its step scatters from glass to glass by 0.6 to 1.2 V, depending on the layer, so only the mean of many is a prediction. A state's shares are as the DFT code divides it among the atoms, and another division would give other shares.", "zero_of_the_shifts": "The blank only adds HfO₂ to HfO₂, which should shift nothing, yet its vacuum step lies 0.26 ± 0.05 V from that of the stack with no layer, for an unknown cause. So the zero of these shifts is unsure by about that much, and those from the blank were mostly more negative than the measured ones.", "threshold_shift_of_all_cells_V": {"mean": -0.417, "standard_error": 0.062, "cells": 126, "mean_from_the_stack_with_no_layer": -0.152}, "r2SCAN": {"vacuum_step_hafnia_less_silica_eV": -1.768, "slab_gap_eV": 1.586, "highest_filled_state_shares": {"O": 0.95, "Si": 0.03, "Hf": 0.0, "Sc": 0.02, "Ce": 0.0}, "lowest_empty_state_shares": {"O": 0.04, "Si": 0.0, "Hf": 0.0, "Sc": 0.0, "Ce": 0.95}, "threshold_shift_V": 0.473, "largest_force_left_eV_per_angstrom": 0.181, "dopants": {"Ce": {"effective_coordination_number": 5.51, "oxygen_bond_angstrom": 2.26, "share_of_its_oxygens_on_Si": 0.48, "share_of_its_oxygens_on_Hf": 0.57}, "Sc": {"effective_coordination_number": 4.57, "oxygen_bond_angstrom": 2.036, "share_of_its_oxygens_on_Si": 0.45, "share_of_its_oxygens_on_Hf": 0.55}}, "Si_O_Si_bridges": 39, "oxygens_on_one_Si": 18, "O_O_bonds": 0}, "structure_from_the_learned_potentials": {"cell_angstrom": [10.5, 10.5, 29.0], "elements": "O O Si O O O O Si O O O Si O O O Si O Si Si O O O O O O O Si O Si Si O O O Si O O Si O Si O Si O O O O Si O O Si O Si O O O O Si O O Si O O Si Si O O Si Si O Si Si O O O O Hf O O O O O O O O O Hf Hf O Hf Hf O O Hf O Hf O O O Hf O Hf Hf O O O O O O Hf Hf O O O Hf Hf O O Hf O Hf O O Hf O O O Hf O O O O Hf Hf O Hf O O O Hf O O O O Hf Hf Sc O O O O O O O Sc O Sc O O O Ce Ce O Ce Sc Ce O O", "tags": "1000100110000110010010110010011010101111100110011111001110000100111100112212111222122212111221121121212122212211121212112222122111122211211121211111111111111111111111", "positions_angstrom": [[6.422, 9.302, 9.775], [10.329, 9.98, 5.419], [3.38, 1.358, 6.122], [6.757, 5.049, 8.316], [0.808, 9.069, 9.783], [6.169, 8.656, 5.619], [4.841, 9.188, 7.802], [3.602, 8.39, 11.836], [8.609, 1.178, 14.169], [3.032, 5.545, 5.194], [8.821, 7.913, 5.495], [7.364, 7.682, 6.163], [7.902, 3.769, 6.347], [5.647, 5.142, 10.79], [0.916, 1.505, 12.017], [0.332, 0.782, 6.238], [10.494, 8.426, 7.528], [3.947, 2.162, 9.152], [10.331, 9.633, 8.617], [9.469, 2.91, 8.344], [3.532, 9.809, 15.743], [4.723, 3.605, 8.944], [3.229, 2.551, 12.548], [4.912, 0.923, 9.629], [10.488, 4.592, 6.639], [1.016, 7.548, 5.229], [8.798, 2.876, 9.882], [3.54, 8.05, 5.857], [9.413, 3.357, 6.783], [5.575, 5.896, 12.226], [1.812, 7.889, 15.038], [0.295, 0.471, 7.841], [9.064, 1.557, 10.75], [10.304, 8.426, 5.897], [3.189, 5.496, 15.794], [1.853, 0.997, 5.802], [0.322, 4.962, 10.622], [4.647, 7.363, 17.818], [1.986, 2.602, 11.556], [4.84, 2.164, 18.162], [0.772, 8.073, 11.064], [9.912, 2.078, 5.915], [6.963, 6.157, 5.859], [7.168, 3.093, 9.916], [0.94, 4.89, 9.142], [3.625, 4.202, 5.96], [1.872, 6.428, 7.36], [8.148, 7.499, 10.364], [7.706, 8.519, 9.219], [3.956, 9.206, 10.478], [6.093, 4.238, 9.532], [10.394, 8.956, 12.121], [3.558, 1.579, 7.729], [3.666, 2.724, 5.271], [2.627, 2.343, 10.057], [4.971, 9.807, 9.356], [0.065, 6.547, 11.055], [4.324, 0.111, 5.655], [2.386, 6.914, 5.876], [5.187, 4.408, 6.328], [7.48, 7.823, 7.762], [8.735, 6.409, 15.907], [4.714, 9.126, 6.2], [2.556, 3.998, 7.184], [4.724, 7.27, 12.153], [7.244, 0.274, 13.872], [2.456, 9.31, 14.603], [2.241, 7.613, 11.473], [6.7, 4.818, 6.705], [1.29, 4.928, 7.596], [9.962, 5.349, 16.324], [8.805, 9.72, 9.068], [6.507, 5.749, 23.741], [1.257, 8.503, 21.981], [0.996, 0.938, 16.402], [1.248, 5.775, 21.79], [9.201, 6.972, 14.46], [5.948, 1.121, 13.442], [10.121, 2.432, 16.257], [4.76, 8.505, 21.969], [4.759, 0.53, 21.784], [6.507, 0.499, 23.737], [8.229, 4.733, 18.2], [3.004, 5.75, 23.735], [10.009, 9.623, 22.278], [8.255, 1.786, 23.374], [3.05, 7.148, 19.805], [8.256, 7.035, 23.371], [1.44, 0.716, 19.742], [3.007, 9.812, 20.11], [0.915, 2.304, 18.662], [4.757, 1.788, 23.368], [4.755, 3.254, 21.979], [4.901, 0.768, 19.709], [6.486, 4.669, 20.159], [10.006, 8.188, 23.806], [6.357, 9.845, 20.183], [8.074, 0.533, 19.627], [6.504, 8.19, 23.793], [4.823, 5.982, 19.557], [4.756, 7.04, 23.363], [9.738, 10.388, 16.943], [6.504, 2.94, 23.802], [6.565, 1.895, 20.046], [1.252, 3.251, 21.978], [10.004, 5.746, 23.741], [8.262, 8.5, 21.981], [8.309, 5.979, 19.724], [10.002, 4.37, 22.271], [10.003, 2.938, 23.799], [8.307, 9.075, 18.958], [10.106, 4.611, 20.029], [10.017, 3.746, 17.893], [3.003, 4.371, 22.271], [1.507, 10.049, 18.007], [3.01, 8.19, 23.792], [3.116, 8.609, 18.372], [10.01, 0.498, 23.75], [10.13, 8.777, 18.195], [6.616, 7.065, 19.41], [3.004, 2.939, 23.798], [3.01, 9.622, 22.267], [8.262, 0.524, 21.793], [4.758, 5.775, 21.786], [8.87, 7.624, 17.025], [1.255, 1.786, 23.37], [3.011, 0.498, 23.735], [3.118, 1.893, 19.94], [4.587, 2.943, 15.158], [7.021, 0.378, 17.8], [3.009, 3.248, 18.432], [6.506, 4.371, 22.273], [8.253, 3.247, 21.978], [1.253, 7.037, 23.37], [10.138, 10.217, 20.0], [6.903, 10.31, 15.425], [8.254, 5.774, 21.789], [1.297, 5.997, 19.625], [10.036, 7.16, 19.634], [1.368, 7.458, 17.856], [1.252, 0.528, 21.789], [8.683, 2.175, 18.466], [6.513, 9.623, 22.268], [8.273, 1.312, 16.353], [6.701, 3.252, 18.524], [1.299, 10.494, 14.697], [4.623, 9.989, 18.092], [4.731, 4.613, 18.069], [7.804, 9.69, 12.815], [2.673, 1.977, 16.794], [6.884, 2.746, 16.467], [7.046, 6.234, 12.754], [4.93, 2.815, 13.222], [9.379, 4.235, 10.612], [1.424, 6.299, 16.123], [1.434, 4.759, 17.967], [2.983, 4.615, 20.097], [5.043, 4.856, 13.35], [8.553, 7.605, 12.498], [6.586, 8.639, 17.804], [3.254, 9.276, 13.156], [5.132, 5.06, 15.761], [9.77, 0.583, 12.307], [4.852, 1.076, 16.186], [7.131, 6.053, 15.944], [1.327, 4.124, 11.568]]}, "structure_after_r2SCAN": {"cell_angstrom": [10.5, 10.5, 29.0], "elements": "O O Si O O O O Si O O O Si O O O Si O Si Si O O O O O O O Si O Si Si O O O Si O O Si O Si O Si O O O O Si O O Si O Si O O O O Si O O Si O O Si Si O O Si Si O Si Si O O O O Hf O O O O O O O O O Hf Hf O Hf Hf O O Hf O Hf O O O Hf O Hf Hf O O O O O O Hf Hf O O O Hf Hf O O Hf O Hf O O Hf O O O Hf O O O O Hf Hf O Hf O O O Hf O O O O Hf Hf Sc O O O O O O O Sc O Sc O O O Ce Ce O Ce Sc Ce O O", "tags": "1000100110000110010010110010011010101111100110011111001110000100111100112212111222122212111221121121212122212211121212112222122111122211211121211111111111111111111111", "positions_angstrom": [[6.433, 9.256, 9.792], [10.329, 9.98, 5.419], [3.38, 1.358, 6.122], [6.757, 5.049, 8.316], [0.85, 9.072, 9.764], [6.169, 8.656, 5.619], [4.841, 9.188, 7.802], [3.755, 8.399, 11.732], [8.909, 1.128, 13.94], [3.032, 5.545, 5.194], [8.821, 7.913, 5.495], [7.364, 7.682, 6.163], [7.902, 3.769, 6.347], [5.954, 5.045, 10.827], [1.039, 1.447, 12.019], [0.332, 0.782, 6.238], [10.494, 8.426, 7.528], [3.992, 2.143, 9.145], [10.331, 9.633, 8.617], [9.469, 2.91, 8.344], [4.104, 9.394, 15.802], [4.723, 3.605, 8.944], [3.293, 2.554, 12.671], [5.019, 0.94, 9.573], [10.488, 4.592, 6.639], [1.016, 7.548, 5.229], [8.838, 2.874, 9.859], [3.54, 8.05, 5.857], [9.413, 3.357, 6.783], [5.646, 5.887, 12.17], [2.136, 7.894, 14.772], [0.295, 0.471, 7.841], [9.162, 1.542, 10.662], [10.304, 8.426, 5.897], [3.956, 5.817, 15.624], [1.853, 0.997, 5.802], [0.38, 4.924, 10.626], [5.5, 7.476, 17.537], [2.084, 2.584, 11.619], [5.611, 2.281, 17.919], [0.848, 8.073, 11.048], [9.912, 2.078, 5.915], [6.963, 6.157, 5.859], [7.206, 3.001, 9.839], [0.98, 4.829, 9.146], [3.625, 4.202, 5.96], [1.872, 6.428, 7.36], [8.121, 7.374, 10.321], [7.708, 8.472, 9.225], [3.939, 9.27, 10.388], [6.148, 4.171, 9.499], [10.418, 8.914, 12.078], [3.558, 1.579, 7.729], [3.666, 2.724, 5.271], [2.739, 2.315, 10.132], [5.02, 9.822, 9.318], [0.175, 6.534, 11.005], [4.324, 0.111, 5.655], [2.386, 6.914, 5.876], [5.187, 4.408, 6.328], [7.48, 7.823, 7.762], [9.409, 6.47, 15.683], [4.714, 9.126, 6.2], [2.556, 3.998, 7.184], [4.811, 7.188, 11.76], [7.515, 0.226, 13.763], [3.022, 9.223, 14.571], [2.303, 7.73, 11.576], [6.7, 4.818, 6.705], [1.29, 4.928, 7.596], [10.628, 5.407, 16.073], [8.827, 9.661, 9.143], [7.291, 5.831, 23.448], [2.041, 8.585, 21.688], [1.65, 1.098, 16.248], [2.033, 5.857, 21.496], [9.6, 6.786, 14.112], [6.194, 1.137, 13.544], [10.76, 2.543, 15.957], [5.545, 8.587, 21.676], [5.544, 0.612, 21.491], [7.292, 0.581, 23.444], [8.976, 4.82, 17.946], [3.789, 5.832, 23.442], [10.794, 9.705, 21.985], [9.04, 1.868, 23.08], [3.837, 7.218, 19.431], [9.04, 7.117, 23.078], [2.225, 0.77, 19.466], [3.785, 9.891, 19.786], [1.649, 2.321, 18.308], [5.541, 1.87, 23.074], [5.54, 3.335, 21.685], [5.684, 0.854, 19.447], [7.248, 4.754, 19.875], [10.791, 8.27, 23.512], [7.143, 9.932, 19.899], [8.851, 0.592, 19.338], [7.289, 8.272, 23.5], [5.617, 6.105, 19.252], [5.541, 7.122, 23.069], [10.426, 10.512, 16.7], [7.289, 3.022, 23.509], [7.344, 1.977, 19.781], [2.037, 3.332, 21.685], [10.788, 5.828, 23.448], [9.047, 8.582, 21.687], [9.075, 6.068, 19.46], [10.786, 4.452, 21.978], [10.788, 3.02, 23.505], [9.071, 9.127, 18.626], [10.886, 4.68, 19.736], [10.736, 3.824, 17.653], [3.788, 4.453, 21.978], [2.214, 10.125, 17.738], [3.794, 8.271, 23.499], [3.908, 8.72, 17.926], [10.794, 0.579, 23.457], [10.913, 8.855, 17.89], [7.416, 7.154, 19.131], [3.788, 3.021, 23.505], [3.794, 9.704, 21.974], [9.047, 0.606, 21.5], [5.542, 5.857, 21.492], [9.746, 7.784, 16.604], [2.039, 1.868, 23.077], [3.796, 0.58, 23.442], [3.868, 1.982, 19.656], [5.222, 3.101, 15.063], [7.777, 0.497, 17.541], [3.79, 3.35, 18.178], [7.291, 4.453, 21.979], [9.038, 3.328, 21.685], [2.038, 7.119, 23.076], [10.897, 10.293, 19.73], [7.354, 10.18, 15.299], [9.038, 5.856, 21.496], [2.094, 6.096, 19.319], [10.797, 7.231, 19.318], [2.12, 7.525, 17.574], [2.037, 0.61, 21.496], [9.43, 2.276, 18.221], [7.298, 9.704, 21.974], [8.947, 1.411, 16.084], [7.468, 3.343, 18.274], [2.1, 10.575, 14.651], [5.413, 10.121, 17.802], [5.469, 4.732, 17.768], [7.91, 9.66, 12.64], [3.459, 1.969, 16.572], [7.616, 2.854, 16.2], [6.917, 6.351, 13.057], [5.079, 2.832, 13.129], [9.411, 4.228, 10.628], [2.066, 6.312, 15.896], [2.188, 4.816, 17.665], [3.741, 4.688, 19.806], [4.993, 4.834, 13.192], [8.612, 7.518, 12.404], [7.39, 8.695, 17.427], [3.813, 9.222, 13.122], [5.837, 5.227, 15.469], [9.896, 0.502, 12.123], [5.484, 1.14, 16.015], [7.798, 6.308, 15.96], [1.38, 4.091, 11.588]]}, "run_times": ["melt and quench of 2 cells with the learned potential PET-MAD, 64 runs (166 atoms): 2,159 to 4,455 s each on 4 vCPUs (AMD EPYC, Intel Xeon).", "r²SCAN relaxation, 127 runs (166 atoms): 387 to 5,953 s each on 16 vCPUs (AMD EPYC, Intel Xeon).", "HSE06 single point, 4 runs (166 atoms): 468 to 1,099 s each on 16 vCPUs (AMD EPYC, Intel Xeon)."]}